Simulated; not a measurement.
{"formula": "Mg3Ag2Zn2Ga4", "space_group": "P-3m1", "property": "electric field gradients and quadrupole couplings", "method": {"name": "r²SCAN", "program": "dft", "known_error": "In our tests on 74 crystals, 83 quadrupole couplings of various elements lay typically 10% from the measured ones, and within 25% four times in five, though small ones can be far off."}, "caution": "Some of these results are doubtful; see the notes after them.", "structure": {"cell": {"a": 4.37, "c": 12.202}, "sites": [["Mg", "1a", 0, 0, 0], ["Mg", "2c", 0, 0, 0.2646], ["Ag", "2d", "1/3", "2/3", 0.0912], ["Zn", "2d", "1/3", "2/3", 0.635], ["Ga", "2d", "1/3", "2/3", 0.4249], ["Ga", "2d", "1/3", "2/3", 0.8488]], "relaxed_in": "r²SCAN", "starting_structure": "a calculated one from the Alexandria database"}, "values": {"sites": null}, "ground_state": {"method": "r²SCAN", "program": "dft", "energy_above_hull_meV_per_atom": 73, "magnetic_order": "none"}, "notes_on_the_results": {"notes": ["The gradients are for atoms at rest. Vzz is the tensor's principal value of largest size, in 10²¹ V/m², and η its asymmetry. C_Q is the size of eQVzz/h, for ⁶⁹Ga, which has spin 3/2 and Q = +171 mb (Stone, IAEA, INDC(NDS)-0833, 2021). A site's number counts its element's sites in the structure's order. None is given as a value, since a gradient at Ga didn't settle.", "The gradient at Ga1 didn't settle, since its Vzz of about −0.20 changes by 0.33 on a coarser mesh of k-points.", "At Ga2, Vzz = +0.71 along c (towards a neighbouring Zn) and η = 0, so ⁶⁹Ga has C_Q = 2.94 MHz and its NQR line at 1.47 MHz. A coarser mesh of k-points changes it by 24%.", "By Löwdin's projections, Ga2's p orbital along the axis of Vzz holds 1.11 electrons, and the two across it 1.11 each on average. These counts move charge from anions to cations, so they compare only between sites with like neighbours, and to about 0.03 electron. In our tests an imbalance of under 0.2 electron followed the gradient poorly.", "Vzz at other sites: Mg1 +0.62, Mg2 +0.26, Ag +3.94, Zn −2.19.", "At another element's site that isn't called unsure, a coarser mesh of k-points may change the gradient by up to a quarter, or by 0.04 × 10²¹ V/m² where it is small.", "The remaining notes are on the crystal's structure and ground state.", "The crystal's relaxation moved far from the starting structure."]}, "run_times": {"this_property": ["r²SCAN single point with electric field gradients (11 atoms, 1,125 k-points): 17 s on 16 vCPUs (AMD EPYC).", "r²SCAN single point with electric field gradients (11 atoms, 484 k-points): 23 s on 4 vCPUs (AMD EPYC).", "r²SCAN single point (11 atoms, 576 k-points): 36 s on 4 vCPUs (AMD EPYC).", "Together these used 8.5 vCPU-minutes."]}}